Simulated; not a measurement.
{"formula": "NiRh3Pt", "space_group": "C2/m", "property": "magnetocrystalline anisotropy and orbital moments", "method": {"name": "r²SCAN with spin–orbit coupling, in the projected form, by second variation, summed by tetrahedra, without the spins' canting", "program": "dft", "known_error": "On 20 ferromagnetic metals in our tests, given their measured structures and orders, it had the measured easy direction for 16 and the anisotropy constant within a factor of two for 10, but another order can reverse its sign. r²SCAN has no unique form for spins that can tilt. On 60 random magnets with small cells, in the DFT code but with smearing, older PAW data and coarser k-meshes, the spin–orbit part in its multicollinear form, which we trust less, differed from the projected form's by a median of 21%, and had the other sign for 6."}, "notes": ["The anisotropy field is 2K/M, the magnetic hardness is √(K/μ₀M²), and the bound on the energy product is for a coercivity as large as that field.", "With so heavy an element, second variation can be a third off a self-consistent result.", "The anisotropy is for 0 K, and includes the dipolar energy. We haven't tested the orbital moments against measurements.", "An element's sites are numbered as they come in the structure.", "The remaining notes are on the crystal's structure and ground state.", "r²SCAN can give a metal moments that are too large, or that the real one lacks, and can choose the wrong order."], "values": {"anisotropy_constant_MJ_per_m3": 0.79, "anisotropy_energy_meV_per_magnetic_atom": 0.33, "easy_axis": "[1 0 0.71]", "hard_axis": "[−0.03 0 1]", "direction_is_clear_of_the_k_point_error": true, "anisotropy_field_T": 5.7, "magnetic_hardness_parameter": 2.86, "bound_on_the_energy_product_kJ_per_m3": 24, "spin_magnetisation_T": 0.35, "orbital_moments_μB": {"spins along [1 0 0.71]": {"Ni": 0.05, "Rh1": 0.016, "Rh2": -0.002, "Rh3": 0.034, "Pt": 0.054}, "spins along b": {"Ni": 0.055, "Rh1": 0.012, "Rh2": 0.01, "Rh3": 0.038, "Pt": 0.039}}}, "structure": {"cell": {"a": 13.638, "b": 3.758, "c": 5.391, "beta": 101.36}, "sites": [["Ni", "4i", 0, 0, 0.2441], ["Rh", "4i", 0.1991, 0, 0.3461], ["Rh", "4i", 0.2003, 0, 0.8532], ["Rh", "4i", 0.4034, 0, 0.9516], ["Pt", "4i", 0.4021, 0, 0.4507]], "relaxed_in": "r²SCAN", "starting_structure": "a calculated one from the Alexandria database"}, "ground_state": {"method": "r²SCAN", "program": "dft", "energy_above_hull_meV_per_atom": 41, "magnetic_order": "ferromagnetic"}, "notes_on_the_results": {"notes": ["Spin–orbit coupling is added to the collinear state by second variation. In r²SCAN the spin moments within atomic spheres are Ni 0.99, Rh1 0.21, Rh2 0.23, Rh3 0.49, Pt 0.21 μB. The magnetic atoms are taken to be those of Ni.", "The easiest direction is [1 0 0.71]. Spins along b cost 0.335 meV per magnetic atom more, and along [−0.03 0 1], the hardest, 1.180. The barrier between the first two is K = 0.79 MJ/m³, to within about 0.15 from the k-points and how they are summed.", "In meV per magnetic atom, the energy along b less that along [1 0 0.71] is made of +0.209 from spin–orbit coupling in second variation with smearing, +0.130 from removing the smearing and −0.004 from the dipolar fields between the atoms (without a sample's shape). Half the change in each element's spin–orbit energy is Ni −0.124, Rh −0.122, Pt +0.244. That splits what two elements cause together equally between them, and would add up to the first part if second order were exact. Here the shares add up to −0.002, which is far from it, so they are at best a rough guide to which element causes the anisotropy.", "Orbital moments are means over a site's atoms, projected on orthogonalised (Löwdin) atomic orbitals, in second variation, and positive where parallel to the atom's spin.", "The dipolar part is summed over the spin density of the run without spin–orbit coupling. It leaves out each atom's field on itself, taking an atom to be all the points that lie nearest to it.", "In its projected form, r²SCAN sees the spin density only along the direction that is being tested, so a tilt of the spins away from that direction has no exchange field. Symmetry lets the spins cant when they lie along some of these directions. The projected form leaves out the energy of that canting, which can exceed the whole anisotropy, and reverse its sign.", "The finest k-mesh has 10,368 points. The directions' energies are summed on it by tetrahedra, which have no smearing but converge more slowly with the k-mesh. The density, the spin and orbital moments and the elements' shares have a Gaussian smearing of 0.1 eV. The PAW data and the cutoff, of 627 eV, are the defaults of the DFT code."]}, "run_times": {"this_property": ["r²SCAN single point (10 atoms, 384 k-points, spin-polarised): 49 s on 8 vCPUs (Intel Xeon).", "NumPy and SciPy, dipolar sum over the spin density: 5 s on 8 vCPUs (Intel Xeon).", "r²SCAN single point with force-theorem magnetic anisotropy, continued from the converged state, 2 runs (10 atoms, 384 k-points, spin-polarised): 8.8 min (3,072-point k-mesh for the non-self-consistent bands) and 22 min (10,368-point k-mesh for the non-self-consistent bands) on 8 vCPUs (Intel Xeon).", "Together these used 4.2 vCPU-hours."]}}